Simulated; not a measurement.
{"formula": "C8H20N2NiO6", "space_group": "P2_1/c", "property": "magnetic ground state among collinear orders", "method": {"name": "r²SCAN+rVV10", "program": "dft", "known_error": "On insulators without a U in our tests, it told rightly whether a magnet has a net moment or is an antiferromagnet in 124 of 135, missed measured ordered moments by 0.4 μB on average, and gave an order to 9 of 22 that really have none. Its competing phases and elements may have used any of our builds. Put on one zero, their energies agreed within 0.13 meV per atom in nine of ten, but about one magnetic run in fifty ended in another state."}, "notes": ["The moments are spins alone, and a site's is that within a sphere whose radius is about 0.4 of its atom's shortest bond.", "A label such as O3 counts that element's sites, in the structure's order.", "Without a U, the gap in r²SCAN+rVV10 of a compound with moments on an open d shell can be several times too narrow."], "caution": "Some of these results are doubtful; see the notes after them.", "structure": {"cell": {"a": 5.205, "b": 8.884, "c": 12.892, "beta": 92.17}, "sites": [["N", "4e", 0.2294, 0.1614, 0.9357], ["H", "4e", 0.044, 0.5913, 0.9016], ["H", "4e", 0.0567, 0.6627, 0.3501], ["H", "4e", 0.1618, 0.6491, 0.027], ["H", "4e", 0.1595, 0.1982, 0.8652], ["H", "4e", 0.3109, 0.109, 0.4746], ["H", "4e", 0.3542, 0.2422, 0.5753], ["H", "4e", 0.3186, 0.5365, 0.2442], ["H", "4e", 0.4125, 0.1233, 0.9253], ["H", "4e", 0.449, 0.1456, 0.7323], ["H", "4e", 0.4766, 0.5022, 0.8587], ["Ni", "2a", 0, 0, 0], ["C", "4e", 0.0407, 0.6817, 0.9593], ["C", "4e", 0.2318, 0.2114, 0.5083], ["C", "4e", 0.2851, 0.0216, 0.2088], ["C", "4e", 0.4892, 0.0261, 0.7223], ["O", "4e", 0.1275, 0.1158, 0.2431], ["O", "4e", 0.1515, 0.6842, 0.4186], ["O", "4e", 0.271, 0.535, 0.6184]], "relaxed_in": "r²SCAN+rVV10", "starting_structure": "a measured one from the Crystallography Open Database"}, "values": {"magnetic_order": "ferromagnetic", "kind_of_order_is_decided_in_this_method": false, "net_moment_μB_per_formula_unit": 2.0, "magnetisation_T": 0.078, "site_moments_μB": {"Ni": 1.64, "O3": 0.04}, "list_of_orders": [{"order": "spins opposed in all of the Ni–Ni pairs at 5.20 Å and none at 7.83 Å", "energy_meV_per_magnetic_atom": -0.1}, {"order": "spins opposed in all of the Ni–Ni pairs at 5.20 Å and half at 7.83 Å", "energy_meV_per_magnetic_atom": -0.1}, {"order": "spins opposed in all of the Ni–Ni pairs at 5.20 Å and all at 7.83 Å", "energy_meV_per_magnetic_atom": -0.1}, {"order": "spins opposed in none of the Ni–Ni pairs at 5.20 Å and half at 7.83 Å", "energy_meV_per_magnetic_atom": 0.0}, {"order": "parallel spins", "energy_meV_per_magnetic_atom": 0}]}, "ground_state": {"method": "r²SCAN+rVV10", "program": "dft", "energy_above_hull_meV_per_atom": 96}, "notes_on_the_results": {"notes": ["By their coarse meshes of k-points, the list's energies can be several meV off.", "The lowest orders that were compared lie within 1 meV per magnetic atom of each other, so in this method the crystal would order only below about 10 K, if at all, unless other pairs of spins couple more strongly.", "Its volume ends 7% smaller than in the measured structure from which it began. The calculation leaves out thermal and zero-point expansion.", "The magnetic order is undecided, since the lowest states are too close to rank with confidence. One of them has opposed spins and no net moment, and the values are for another.", "This is the lowest state found from seven collinear starts. The list's distances and energies, per Ni, are from rougher runs with fewer k-points, on the structure relaxed from parallel spins. The differences below zero are too small for those runs to tell, and the lowest had no final run. In the rougher runs, an opposed order at −0.1 meV per Ni has a gap in r²SCAN+rVV10 that is 0.10 eV wider than parallel spins'. The list leaves out further states, from 0.0 up."]}}